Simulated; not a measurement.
{"formula": "K2MgZr2S6", "space_group": "C2/m", "property": "orbital make-up of the electronic states", "method": {"name": "r²SCAN+rVV10, with Löwdin's projections of the states", "program": "our DFT code", "known_error": "In our tests on 61 crystals, our DFT code and VASP agreed within 0.05 eV on a centre and 1 point on a share nine times in ten, but another choice of orbitals often changes a share by 10 to 60% of itself, and typically moves a centre by 0.1 eV, or by 0.3 for an early metal's d and 0.7 for a metal's p."}, "notes": ["Our DFT code projects the states on free atoms' orbitals, made orthogonal by Löwdin's method, and our own script averages over energy, so counts and shares are approximate.", "A shell's centre is the mean energy of the middle 80% of its filled states, over all its element's atoms, and its marks are the means around their 10% and 90% points. Its count includes its share of the bonds, so a formally empty shell has one too.", "Energies are from the valence-band top, and states are counted down to −17 eV. A shell may have gaps between its marks, so its centre is a mean and needn't be a level. Weight in a distant band can pull a mark far out, and the centre too.", "The shares of the highest filled and the lowest empty state are means over any states that are degenerate with them. Those within 0.3 eV can differ, since a flatter band nearby can outweigh that state.", "The rest of the states lies in shells that aren't named, such as most elements' outer s, or in no orbital, as between the atoms. Most metals' empty p shells aren't projected on, so their neighbours' counts and shares take in part of that weight.", "The remaining notes are on the crystal's structure and ground state.", "The gap in r²SCAN+rVV10 is typically 20 to 30% too narrow, by our tests."], "values": {"filled_shells": {"K 3p": {"electrons_per_atom": 6.0, "centre_eV": -13.09, "lower_mark_eV": -13.3, "upper_mark_eV": -12.6}, "Zr 4d": {"electrons_per_atom": 2.5, "centre_eV": null, "lower_mark_eV": null, "upper_mark_eV": -1.5}, "S 3p": {"electrons_per_atom": 4.9, "centre_eV": -1.95, "lower_mark_eV": -3.4, "upper_mark_eV": -0.6}}, "shares_within_0.3_eV_of_the_valence_band_top_percent": {"S 3p": 96, "Zr 4d": 2, "the rest": 2}, "shares_within_0.3_eV_of_the_conduction_band_bottom_percent": {"Zr 4d": 71, "S 3p": 16, "the rest": 13}, "shares_of_the_highest_filled_state_percent": {"S 3p": 99, "the rest": 1}, "shares_of_the_lowest_empty_state_percent": {"Zr 4d": 71, "S 3p": 15, "the rest": 14}}, "structure": {"cell": {"a": 6.472, "b": 11.231, "c": 7.705, "beta": 105.94}, "sites": [["K", "4g", 0, 0.1643, 0], ["Mg", "2c", 0, 0, 0.5], ["Zr", "4h", 0, 0.3334, 0.5], ["S", "4i", 0.277, 0, 0.3071], ["S", "8j", 0.2329, 0.1696, 0.693]], "relaxed_in": "r²SCAN+rVV10", "starting_structure": "a calculated one from the Alexandria database"}, "ground_state": {"method": "r²SCAN+rVV10", "program": "our DFT code", "energy_above_hull_meV_per_atom": 0, "magnetic_order": "none"}, "notes_on_the_results": {"notes": ["Part of Zr 4d lies far down, among the s bands, which pull its lower mark down to −9.9 eV, and can pull its centre too, which comes out at −3.19 eV, so neither is given as a value.", "The highest energy at which K 3p holds most of the states is −12.91 eV, and the next band begins 0.20 eV above that."]}, "run_times": {"this_property": ["Our DFT code, r²SCAN+rVV10 single point with density of states (11 atoms, 100 k-points, 800-point k-mesh for the density of states): 40 s on 16 vCPUs (Intel Xeon)."]}}